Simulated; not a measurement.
{"formula": "Ba5Bi5Sb2", "space_group": "C2/m", "property": "Mössbauer parameters", "of": {"nucleus": "121Sb"}, "method": {"name": "r²SCAN+rVV10", "program": "dft", "known_error": "In our tests its isomer shifts missed 16 measured ones by 0.5 mm/s on average, and its quadrupole couplings missed 83 measured ones of various elements, three of them Sb's, by 10% in the median."}, "notes": ["The parameters are for atoms at rest. Velocities are for the γ ray of 37.13 keV. The coupling is eQVzz, for the ground level's tabulated quadrupole moment Q of −543 mb (Stone, IAEA, INDC(NDS)-0833, 2021).", "The isomer shift is against InSb, from the density at the nucleus by a straight line that is fitted to the measured shifts of 16 sites. In our tests that line put InSb itself at +0.47 mm/s, and not at zero. How well it ranks similar crystals hasn't been tested.", "Spin–orbit coupling is left out, which can move the gradients at and beside Bi and Sb. In our tests it moved some heavy elements' by next to nothing, and Bi's in Bi₂Se₃ by over half."], "structure": {"cell": {"a": 18.501, "b": 5.141, "c": 13.473, "beta": 132.25}, "sites": [["Ba", "2a", 0, 0, 0], ["Ba", "4i", 0.1203, 0, 0.4258], ["Ba", "4i", 0.2036, 0, 0.8267], ["Bi", "2d", 0, 0.5, 0.5], ["Bi", "4i", 0.2633, 0, 0.3196], ["Bi", "4i", 0.4355, 0, 0.1833], ["Sb", "4i", 0.3712, 0, 0.7524]], "relaxed_in": "r²SCAN+rVV10", "starting_structure": "a calculated one from the Alexandria database"}, "values": {"sites": {"Sb": {"isomer_shift_mm_per_s": -1.85, "quadrupole_coupling_mm_per_s": 18.39, "Vzz_1e21_V_per_m2": -41.9, "asymmetry": 0.54, "Vzz_axis": "at 88° to its shortest bond (to Bi)"}}}, "ground_state": {"method": "r²SCAN+rVV10", "program": "dft", "energy_above_hull_meV_per_atom": 92, "magnetic_order": "none"}, "notes_on_the_results": {"notes": ["By Löwdin's projections, Sb's valence shell holds 1.68 s and 3.45 p electrons, of which the p orbital along the axis of Vzz holds 1.44 electrons, and the two across it 1.00 each on average. These counts move charge from anions to cations, so they compare only between sites with like neighbours, and to about 0.03 electron. In our tests such counts followed large changes of a gradient, but not always those of about 10%. In a few test crystals an s electron was worth about −19 mm/s of shift, and a p electron +1.", "The remaining notes are on the crystal's structure and ground state.", "Spin–orbit coupling takes the ground state's density of states at the Fermi level from 0.28 to 0.36 per eV per atom."]}, "run_times": {"this_property": ["r²SCAN+rVV10 single point with electric field gradients, 2 runs (12 atoms): 28 s (450 k-points) and 30 s (192 k-points) on 16 vCPUs.", "r²SCAN+rVV10 single point (12 atoms, 192 k-points): 42 s on 16 vCPUs (Intel Xeon).", "Together these used 27 vCPU-minutes."]}}